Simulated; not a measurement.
{"property": "adsorption energy", "adsorbate": "SiF4", "adsorbate_name": "silicon tetrafluoride", "adsorbate_formula": "F4Si", "surface": "bare Cu(111)", "series": ["Adsorption of SiFx on bare Cu(111), changing the number of F", "Adsorption of the compounds SiX4 on bare Cu(111), changing the ligands", "Adsorption of the compounds MF4 on bare Cu(111), changing the central atom M", "Adsorption of SiF4 on the close-packed faces of bare metals, changing the metal", "Adsorption of SiF4 on the metals, nitrides and oxides that meet in selective deposition, changing the surface"], "definition": "The energy of the slab with one adsorbate, less those of the relaxed clean slab and the free adsorbate, so that a negative one means binding. It has no zero-point, thermal or spin–orbit term.", "method": "Plane-wave PAW DFT, with a dipole correction and Gaussian smearing of 0.2 eV, extrapolated to none. r²SCAN+rVV10 relaxed the slabs at a cutoff of 570 eV with a shifted 2×2 mesh, and their energies are single points with a shifted 4×4 mesh. rev-vdW-DF2 and vdW-DF2 each relaxed the lowest structure and its references again, with no search of its own (so a looser form may be lower in it) and with the slab scaled to its own lattice, at 510 eV (570 for vdW-DF2). The free adsorbate is in a box, at Γ with 0.01 eV of smearing. The DFT code's cutoffs are the middle of a smooth edge, and its single points have its search for lower electronic states. The slab's runs have no spin.", "slab": "The slab was cut from the bulk crystal, with 4 atomic layers. The lowest 2 are held at the bulk's places. Its cell has 64 Cu, and one adsorbate on one side, which is 1.14 per nm².", "search": "The learned potential PET-MAD with D3 and another learned potential proposed poses from 208 starts and 48 further moves. DFT took a few steps in 10 trials, and went on to relax 3. The search was for the whole molecule, and didn't look for its reactions, whose products may lie much lower. Starts were put in contact, so a barrier may lie between the gas and a structure here.", "known_errors": "Against 16 measured energies of NH₃ and small organic molecules on Cu, Ag, Au and Pt, r²SCAN+rVV10 failed our check. It missed them by 0.22 eV on average (31% of their mean), always binding too strongly, and changes between like cases by 0.22 eV (42%). The other methods' errors in the energies were 11% in rev-vdW-DF2, 34% in vdW-DF2 and 55% in RPBE (4 cases). None of those adsorbates had F or Si. Against the RPA on its own structures, on Cu, Ru, Mo and TiN, r²SCAN+rVV10 bound molecules more strongly by 0.42 eV on average (44%, in 38 cases), and atoms and radicals by 0.45 eV (12%, in 17). rev-vdW-DF2 did so by 21% and 13%. In 70 random cases, two searches that were at least as thorough as this one differed by over 0.05 eV in five (by up to 1.2 eV, or about 50%), and in a sixth only one of them found a minimum with the molecule whole. So a lower structure is missed in a few per cent or more. In 25 cases, 1.3 to 2 times the area moved the energy by 0.02 eV on average (1%), and 0.19 at most. On ten metallic faces two more held layers moved CO's and O's energies by 0.06 eV on average (2%), and by 0.13 at most.", "adsorption_energy_eV": {"r²SCAN+rVV10": -0.29, "rev-vdW-DF2": -0.19, "vdW-DF2": -0.21}, "agreement": "The 3 functionals agree on the sign. They span 0.10 eV, or 34% of r²SCAN+rVV10's value.", "in_r²SCAN+rVV10": {"geometry": {"about": "A bond here is a distance within 0.4 Å of the sum of two covalent radii, or 0.3 Å with H.", "binding": "No atom of it is within bonding distance of the surface, and it has no ordinary hydrogen bond.", "pair_that_comes_nearest_to_a_bond_ang": {"adsorbate F to surface Cu": 3.03}, "height_of_its_lowest_F_over_the_outermost_Cu_ang": 3.03, "its_most_changed_bonds_free_and_adsorbed_ang": {"Si–F": [[1.559, 1.562], [1.559, 1.562], [1.559, 1.562], [1.559, 1.559]]}, "largest_move_in_the_slab_but_for_H_ang": {"Cu": 0.0}, "shortest_distance_to_its_periodic_images_ang": 7.51}, "parts_of_the_energy_eV": {"straining_the_slab": 0.0, "straining_the_adsorbate": 0.0, "joining_the_two_in_those_shapes": -0.29}, "rVV10's_term_within_the_whole_eV": -0.2, "bader_charges_e": {"net_on_the_adsorbate's_atoms": -0.07}, "dipole_of_the_free_adsorbate_debye": 0.0, "work_function_clean_and_covered_eV": [4.93, 4.8], "d_band_centre_of_the_clean_site_from_the_fermi_level_eV": {"Cu": -2.61}, "vibrations": {"about": "Harmonic and unscaled. The slab is fixed. Modes against the surface are rough, and those under 100 cm⁻¹ aren't listed.", "free_per_cm": [1028, 1026, 1025, 790, 381, 380, 380, 260, 259], "adsorbed_per_cm": [1022, 1007, 1007, 781, 374, 374, 363, 256, 256], "change_of_zero_point_energy_on_adsorption_eV": 0.0}, "structure": {"about": "In Å, from the slab's nearest atom, with z along the outward normal.", "cell_ang": [[10.07, 0.0, 0.0], [-5.035, 8.721, 0.0], [0.0, 0.0, 23.0]], "adsorbate": ["Si 1.23 -0.73 3.54", "F 1.22 -0.74 5.10", "F -0.06 -0.01 3.03", "F 2.50 0.02 3.04", "F 1.24 -2.21 3.03"], "nearest_atoms_of_the_slab": ["Cu 0.00 0.00 0.00", "Cu 1.26 -2.18 0.00", "Cu 2.52 0.00 0.00", "Cu -2.52 0.00 0.00", "Cu -1.26 -2.18 0.00", "Cu 0.00 -4.36 0.00", "Cu -1.26 2.18 0.00", "Cu 1.26 2.18 0.00", "Cu 2.52 -4.36 0.00", "Cu 3.78 2.18 0.00"]}}, "as_the_other_functionals_relaxed_it": {"rev-vdW-DF2": {"lattice_longer_by_percent": 1.3, "distance_from_its_F_to_Cu_ang": 3.28}, "vdW-DF2": {"lattice_longer_by_percent": 5.4, "distance_from_its_F_to_Cu_ang": 3.36}}, "orbital_levels_from_the_vacuum_eV": {"about": "An empty level within 1.2 eV of the vacuum is left out.", "r²SCAN+rVV10": {"free_adsorbate": {"highest_filled": -11.15}}}, "runs_below": "They are those on the slab with its adsorbate, and any that ran out of memory. The references' had like inputs, and are left out with their warnings. The first steps were stopped after six on purpose, which the DFT code can call a failure.", "run_times": ["relaxations with a learned potential, and not DFT (69 atoms): 9 s on one shared H100.", "search for poses with the learned potential PET-MAD-S 1.6.0 and D3 (69 atoms): 723 s on 16 vCPUs (Intel Xeon).", "r²SCAN+rVV10 first steps from several poses in the DFT code, 3 runs (69 atoms): 346 to 657 s each on 8 vCPUs (AMD EPYC).", "r²SCAN+rVV10 relaxation, 3 runs (69 atoms): 71 to 343 s each on 8 vCPUs (AMD EPYC).", "r²SCAN+rVV10 forces at displaced structures, for vibrations, in the DFT code (69 atoms): 1,581 s on 8 vCPUs (AMD EPYC).", "r²SCAN+rVV10 single point (69 atoms): 397 s on 8 vCPUs (AMD EPYC).", "rev-vdW-DF2 relaxation (69 atoms): 433 s on 8 vCPUs (AMD EPYC).", "rev-vdW-DF2 single point (69 atoms): 46 s on 16 vCPUs (AMD EPYC).", "vdW-DF2 relaxation (69 atoms): 334 s on 8 vCPUs (AMD EPYC).", "vdW-DF2 single point (69 atoms): 85 s on 16 vCPUs (AMD EPYC)."]}